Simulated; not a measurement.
{"formula": "Ba4In2Te2Se5", "space_group": "P4/mbm", "property": "point defect", "of": {"defect": "F on Te's site"}, "method": {"name": "HSE06 supercell at one k-point, with the atoms held where r²SCAN+rVV10 left them after a search in PBEsol, and corrected for its size", "program": "VASP 6.6.1, with our DFT code for the band gap and the permittivities, and pydefect 0.10.1 for the correction"}, "notes": ["Charges from +1 to −3 were calculated, in a supercell of 52 atoms whose images lie 12.2 Å apart. There, at one mean-value k-point, away from Γ, VASP relaxed 20 defect structures with PBEsol, and then, with r²SCAN+rVV10, the best at each charge that the defect held. A relaxation stops, often at its first step in the second functional, once it is predicted to gain under 4 meV more in the first or 8 meV in the second, and that gain is counted. One that runs out of steps may have up to 50 meV left. The size correction (after Kumagai and Oba) uses a static permittivity of 13.3 to 14.2 by axis.", "The remaining notes are on the crystal's structure and ground state.", "The gap in r²SCAN+rVV10 is typically 20 to 30% too narrow, by our tests.", "With spin–orbit coupling a gap in r²SCAN+rVV10 is usually too narrow, so it needn't be nearer the real one than the gap without."], "caution": "Some of these results are doubtful; see the notes after them.", "values": {"host_band_gap_eV": 2.67, "stable_charges": [1, -1, -3], "further_charges_may_be_stable": true, "transition_levels": [{"charges": "+1/-1", "above_valence_band_eV": 1.36, "below_conduction_band_eV": 1.3}, {"charges": "-1/-3", "above_valence_band_eV": 2.31, "below_conduction_band_eV": 0.35}]}, "structure": {"cell": {"a": 8.605, "c": 11.338}, "sites": [["Ba", "4e", 0, 0, 0.2867], ["Ba", "4g", 0.155, 0.655, 0], ["In", "4f", 0, 0.5, 0.345], ["Te", "4h", 0.1815, 0.6815, 0.5], ["Se", "2a", 0, 0, 0], ["Se", "8k", 0.3408, 0.8408, 0.1977]], "relaxed_in": "r²SCAN+rVV10", "starting_structure": "a calculated one from the Materials Project"}, "ground_state": {"method": "r²SCAN+rVV10", "program": "our DFT code", "energy_above_hull_meV_per_atom": 0, "magnetic_order": "none"}, "notes_on_the_results": {"notes": ["VASP then ran HSE06 on six of the defect's structures and on the perfect cell, with the atoms held. Those are the states that were stable in r²SCAN or might become so, and the hybrid hasn't tested any other charge. The valence-band top is the perfect cell's highest level, moved by r²SCAN's step from its k-point to the true top, and the gap of 2.7 eV is HSE06's by our DFT code. These values leave out spin–orbit coupling, which narrows the ground state's gap by 0.14 eV.", "As the Fermi level rises through the gap, the defect's charge goes from +1 to −1, then −3. (+1/−1) lies 1.36 eV above the valence-band top and 1.30 eV below the conduction-band bottom. It takes more than one electron at once (negative U), and there the charge 0 lies 0.54 eV higher. (−1/−3) lies 2.31 eV above the valence-band top and 0.35 eV below the conduction-band bottom. It takes more than one electron at once, but there the charge −2 lies 0.01 eV higher, so near that a negative U isn't shown.", "Counting from the valence-band top, the study from r²SCAN+rVV10's energies, in the same gap, has (+1/−1) at 1.26 eV; (−1/−2) at 2.21 eV; (−2/−3) at 2.29 eV.", "At a charge of +1, it has 2 In at 2.20 Å, where Te had 2 In at 2.82 Å, and lies 1.2 Å off the site. At a charge of −1, it has 2 Ba at 2.47 Å, where Te had 2 In at 2.82 Å (of which 2 In are now 3.64 to 3.71 Å away), and lies 2.1 Å off the site. At a charge of −3, it has 2 Ba at 2.45 Å, where Te had 2 In at 2.82 Å (of which 2 In are now 3.53 Å away), and lies 2.3 Å off the site, and 2 In atoms have moved 0.7 to 0.8 Å towards the defect's site.", "At a charge of −1 and −3 it has moved so far that it is really an interstitial beside a vacancy. Only the nearest neighbours are listed, so longer bonds may be left out.", "HSE06 often makes so wide a gap too narrow, by a few tenths of an eV or, in the widest, by over 2 eV, so levels may lie further from one edge or both than is given, and one just inside the true gap may be missed.", "The remaining notes are on the crystal's structure and ground state.", "The ground state's band edges weren't searched for again with spin–orbit coupling, so its gap with that may be too wide."], "on_the_method": {"known_error": "Twenty donors' levels were 0.13 eV from measured ones on average, but the eight deeper than 0.1 eV were 0.3 off and the worst 1.2."}}, "run_times": {"this_property": ["Our DFT code, r²SCAN single point, 2 runs (26 atoms): 15 s (18 k-points) and 37 s (54 k-points) on 4 vCPUs (Intel Xeon 6975P-C).", "Our DFT code, r²SCAN single point with band energies, 3 runs (26 atoms, 18 k-points): from 27 s (bands at 4 k-points) to 97 s (bands at 16 k-points) on 4 vCPUs, summing to 2.8 min.", "Our DFT code, r²SCAN single point with band energies (26 atoms, 18 k-points, bands at 25 k-points): 4 s on one H100 GPU.", "Our DFT code, HSE06 single point with band energies (26 atoms, 18 k-points, bands at 3 k-points): 3.9 min on 32 vCPUs (AMD EPYC).", "Our DFT code, r²SCAN single point with band energies (26 atoms, 32 k-points, bands at 4 k-points): 33 s on 4 vCPUs (Intel Xeon 6975P-C).", "Our DFT code, r²SCAN DFPT Γ-point phonons, permittivity and Born charges with their ground state (26 atoms, 36 k-points, further k-points of its own for the field's response): 2.1 min on 16 vCPUs (AMD EPYC).", "pydefect, finite-size charge corrections, 29 runs: 2 to 3 s each on 4 vCPUs (AMD EPYC), summing to 64 s.", "Its runs, timed or not, include those on the perfect crystal, and the semilocal search for the defect's structures."]}}